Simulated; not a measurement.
{"formula": "OsSb2", "space_group": "Pnnm", "property": "an insulator's quasiparticle gap, as photoemission measures it", "method": {"name": "G₀W₀, starting from the crystal as relaxed in r²SCAN", "program": "dft", "settings": {"start": "r²SCAN"}, "as_run": ["G₀W₀ from r²SCAN, by the DFT code, on the structure that r²SCAN relaxed in the DFT code, with the screening's full dependence on frequency and without spin–orbit coupling or phonons."], "by_quantity": ["band gap, least direct gap: G₀W₀ from r²SCAN"], "in_general": "One step of many-body perturbation theory corrects a starting functional's band edges for screened exchange and correlation. Excitons, phonons and spin–orbit coupling, which usually lower absorption edges, are left out. Started from r²SCAN it averaged 0.1 eV above 24 simple solids' measured gaps, and started from HSE06 0.3, scattering by 0.2. From r²SCAN, shallow filled d levels left gaps too narrow, by 1.4 eV in CuCl and 0.5 in ZnO, probably partly because our basis is incomplete. The DFT code calculates the quasiparticle levels. Our own scripts extrapolate them in plane waves and k-points, interpolate the corrections onto the crystal's denser bands, and for heavy atoms may estimate spin–orbit coupling from its effect in r²SCAN."}, "notes": ["G₀W₀ from r²SCAN, by the DFT code, on the structure that r²SCAN relaxed in the DFT code, with the screening's full dependence on frequency and without spin–orbit coupling or phonons."], "values": {"band_gap_by_G₀W₀_from_r²SCAN_in_eV": 0.72, "least_direct_gap_by_G₀W₀_from_r²SCAN_in_eV": 1.09, "excess_of_the_least_direct_gap_over_the_band_gap_by_G₀W₀_from_r²SCAN_in_eV": 0.37}, "structure": {"cell": {"a": 5.967, "b": 6.723, "c": 3.243}, "sites": [["Os", "2a", 0, 0, 0], ["Sb", "4g", 0.1819, 0.3589, 0]], "relaxed_in": "r²SCAN", "starting_structure": "a measured one from the Crystallography Open Database"}, "notes_on_the_results": {"notes": ["Band gap by G₀W₀: 0.72 eV, indirect, from the zone-boundary point k = (0.5, 0.5, 0.5) to a point near k = (0, 0, 0.25). The least direct gap is 1.09 eV, at a point near k = (0, 0.23, 0.25). Here k is in the reciprocal axes of the conventional cell.", "In r²SCAN, G₀W₀'s two edge states lie 0.50 eV apart. With bare exact exchange in place of r²SCAN's exchange and correlation they would lie 4.7 eV apart, so screening takes back 3.9 eV. The quasiparticles' weights Z are 0.79 at the top and 0.76 at the bottom.", "Convergence: 128 k-points, with the screening and the empty bands cut off at 100 eV, give an unconverged 0.94 eV. Extrapolating the mesh, from 54 and 128 points, changes that by 0.00 eV. Extrapolating the basis, by runs with harder PAW files and cutoffs of up to 260 eV on a coarser mesh, and by a remainder that is fitted to higher cutoffs in small cells, changes it by −0.22 eV. The numerical error is about ±0.07 eV, mostly from the basis.", "Spin–orbit coupling widens r²SCAN's gap by 0.06 eV. Its effect varies with k, and applied point by point it would leave G₀W₀ with about 0.73 eV."], "on_the_method": {"caveats": ["The numerical error is about ±0.07 eV, mostly from the basis."], "uncertainty_of_the_calculation": {"band gap": "0.07 eV"}}}, "run_times": {"this_calculation": ["G₀W₀@r²SCAN quasiparticle energies with their ground state, 5 runs (6 atoms): from 7 s (6 k-points, 341 bands, 100 eV screening cutoff) to 47 s (6 k-points, 1,296 bands, 260 eV screening cutoff) on 4 vCPUs (Intel Xeon), summing to 1.9 min.", "G₀W₀@r²SCAN quasiparticle energies with their ground state (6 atoms, 128 k-points, 341 bands, 100 eV screening cutoff): 17 s on 16 vCPUs (AMD EPYC).", "r²SCAN single point with band energies, 2 runs (6 atoms, 168 k-points): 9 s (bands at 2 k-points) and 10 s (bands at 38 k-points) on 4 vCPUs (Intel Xeon).", "r²SCAN+SOC single point with band energies (6 atoms, 108 k-points, with a search for the band edges over many further k-points): 9 s on 16 vCPUs (AMD EPYC).", "Together these used 16 vCPU-minutes."]}}